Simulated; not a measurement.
{"formula": "Nd2HgO4", "space_group": "C2/m", "property": "shifts of the vibrations at Γ with pressure", "method": {"name": "harmonic modes at Γ, from force constants by perturbation theory in r²SCAN, in cells with 2% less and more volume, with the shape and atoms relaxed", "program": "Our DFT code, with our own scripts for the modes and their slopes", "known_error": "In our tests on 14 insulators without moments, half of 62 measured slopes, all under 10 cm⁻¹ per GPa, were met within 0.4, and nine in ten within 1.1."}, "notes": ["A Grüneisen parameter is −d ln ν/d ln V, and a slope is that times the frequency over the bulk modulus, both at zero pressure and 0 K.", "In our tests, two codes' Grüneisen parameters differed by up to 0.15 for lines above 170 cm⁻¹, and mostly by up to 0.4 for those from 90 to 150, and none under 90 was compared. For a line near 90 cm⁻¹ that pressure softens fast, they were −5.9 and −4.4.", "Polar modes are taken at their transverse frequencies.", "The cell's angles change too, so the axes' changes needn't add up to the volume's.", "Our tests of these vibrations against measurement had no crystal with a partly filled 4f shell in the core.", "The values leave out spin–orbit coupling.", "The remaining notes are on the crystal's structure and ground state.", "Nd is calculated as trivalent, with its 4f electrons held in the core, so their moment and levels are left out. Its PAW file is pslibrary's, regenerated with an added f projector that was set by agreement with VASP.", "The gap in r²SCAN is usually too narrow, but the 4f levels that are left out, above all Pr's and Tb's, can really lie inside a wide gap, and make the real one narrower still.", "The ground state's values with spin–orbit coupling are our DFT code's without it, plus the changes that VASP finds in r²SCAN, since our DFT code can't add it with our PAW files that hold 4f electrons in the core."], "structure": {"cell": {"a": 13.905, "b": 3.819, "c": 10.279, "beta": 121.03}, "sites": [["Nd", "4i", 0.1198, 0, 0.4588], ["Nd", "4i", 0.3406, 0, 0.2007], ["Hg", "4i", 0.3852, 0, 0.8388], ["O", "4i", 0.0805, 0, 0.6541], ["O", "4i", 0.2706, 0, 0.3883], ["O", "4i", 0.2974, 0, 0.9417], ["O", "4i", 0.4632, 0, 0.7231]], "relaxed_in": "r²SCAN", "starting_structure": "a calculated one from the Materials Project"}, "values": {"highest_mode_slope_cm-1_per_GPa": 4.1, "highest_mode_gruneisen_parameter": 0.63, "least_gruneisen_parameter_of_modes_from_50_cm-1": -0.3, "modes": [{"frequency_cm-1": 56, "symmetry": "Bg", "allowed_in": "Raman", "gruneisen_parameter": -0.3, "slope_cm-1_per_GPa": -0.2, "kinetic_energy_and_motion": "Hg 90%; shifts HgO₂ groups"}, {"frequency_cm-1": 65, "symmetry": "Ag", "allowed_in": "Raman", "gruneisen_parameter": 2.5, "slope_cm-1_per_GPa": 1.6, "kinetic_energy_and_motion": "Hg 73%, Nd 24%; shifts HgO₂ groups"}, {"frequency_cm-1": 72, "symmetry": "Au", "allowed_in": "infrared", "gruneisen_parameter": 0.9, "slope_cm-1_per_GPa": 0.7, "kinetic_energy_and_motion": "Hg 60%, Nd 36%"}, {"frequency_cm-1": 73, "symmetry": "Bu", "allowed_in": "infrared", "gruneisen_parameter": 0.5, "slope_cm-1_per_GPa": 0.4, "kinetic_energy_and_motion": "Hg 53%, Nd 42%"}, {"frequency_cm-1": 85, "symmetry": "Ag", "allowed_in": "Raman", "gruneisen_parameter": 1.1, "slope_cm-1_per_GPa": 0.9, "kinetic_energy_and_motion": "Hg 70%, Nd 22%; shifts HgO₂ groups"}, {"frequency_cm-1": 98, "symmetry": "Bg", "allowed_in": "Raman", "gruneisen_parameter": 0.9, "slope_cm-1_per_GPa": 0.9, "kinetic_energy_and_motion": "Nd 87%"}, {"frequency_cm-1": 105, "symmetry": "Ag", "allowed_in": "Raman", "gruneisen_parameter": 0.9, "slope_cm-1_per_GPa": 0.9, "kinetic_energy_and_motion": "Nd 73%, Hg 23%"}, {"frequency_cm-1": 110, "symmetry": "Bg", "allowed_in": "Raman", "gruneisen_parameter": 0.5, "slope_cm-1_per_GPa": 0.5, "kinetic_energy_and_motion": "Nd 94%"}, {"frequency_cm-1": 113, "symmetry": "Au", "allowed_in": "infrared", "gruneisen_parameter": 0.4, "slope_cm-1_per_GPa": 0.4, "kinetic_energy_and_motion": "Nd 91%"}, {"frequency_cm-1": 115, "symmetry": "Bu", "allowed_in": "infrared", "gruneisen_parameter": 1.0, "slope_cm-1_per_GPa": 1.1, "kinetic_energy_and_motion": "Nd 65%, Hg 29%"}, {"frequency_cm-1": 158, "symmetry": "Ag", "allowed_in": "Raman", "gruneisen_parameter": 1.9, "slope_cm-1_per_GPa": 2.9, "kinetic_energy_and_motion": "Nd 81%"}, {"frequency_cm-1": 160, "symmetry": "Bu", "allowed_in": "infrared", "gruneisen_parameter": 1.6, "slope_cm-1_per_GPa": 2.6, "kinetic_energy_and_motion": "Nd 72%, Hg 16%"}, {"frequency_cm-1": 170, "symmetry": "Ag", "allowed_in": "Raman", "gruneisen_parameter": 1.17, "slope_cm-1_per_GPa": 1.9, "kinetic_energy_and_motion": "Nd 90%"}, {"frequency_cm-1": 175, "symmetry": "Bu", "allowed_in": "infrared", "gruneisen_parameter": 1.48, "slope_cm-1_per_GPa": 2.5, "kinetic_energy_and_motion": "Nd 74%, Hg 17%"}, {"frequency_cm-1": 192, "symmetry": "Ag", "allowed_in": "Raman", "gruneisen_parameter": 2.42, "slope_cm-1_per_GPa": 4.5, "kinetic_energy_and_motion": "Nd 87%"}, {"frequency_cm-1": 203, "symmetry": "Au", "allowed_in": "infrared", "gruneisen_parameter": 2.72, "slope_cm-1_per_GPa": 5.4, "kinetic_energy_and_motion": "O 93%; turns HgO₂ groups"}, {"frequency_cm-1": 235, "symmetry": "Bg", "allowed_in": "Raman", "gruneisen_parameter": 1.84, "slope_cm-1_per_GPa": 4.2, "kinetic_energy_and_motion": "O 98%; turns HgO₂ groups"}, {"frequency_cm-1": 253, "symmetry": "Ag", "allowed_in": "Raman", "gruneisen_parameter": 1.78, "slope_cm-1_per_GPa": 4.4, "kinetic_energy_and_motion": "O 92%; stretches Nd–O"}, {"frequency_cm-1": 255, "symmetry": "Bu", "allowed_in": "infrared", "gruneisen_parameter": 2.6, "slope_cm-1_per_GPa": 6.4, "kinetic_energy_and_motion": "O 92%; stretches Nd–O"}, {"frequency_cm-1": 269, "symmetry": "Au", "allowed_in": "infrared", "gruneisen_parameter": 1.74, "slope_cm-1_per_GPa": 4.5, "kinetic_energy_and_motion": "O 88%; stretches Nd–O"}, {"frequency_cm-1": 277, "symmetry": "Bu", "allowed_in": "infrared", "gruneisen_parameter": 1.35, "slope_cm-1_per_GPa": 3.6, "kinetic_energy_and_motion": "O 84%, Nd 16%; stretches Nd–O"}, {"frequency_cm-1": 285, "symmetry": "Bg", "allowed_in": "Raman", "gruneisen_parameter": 1.9, "slope_cm-1_per_GPa": 5.3, "kinetic_energy_and_motion": "O 94%; turns HgO₂ groups"}, {"frequency_cm-1": 306, "symmetry": "Ag", "allowed_in": "Raman", "gruneisen_parameter": 1.33, "slope_cm-1_per_GPa": 4.0, "kinetic_energy_and_motion": "O 99%; stretches Nd–O"}, {"frequency_cm-1": 308, "symmetry": "Bu", "allowed_in": "infrared", "gruneisen_parameter": 1.78, "slope_cm-1_per_GPa": 5.3, "kinetic_energy_and_motion": "O 87%; stretches Nd–O"}, {"frequency_cm-1": 314, "symmetry": "Ag", "allowed_in": "Raman", "gruneisen_parameter": 1.35, "slope_cm-1_per_GPa": 4.1, "kinetic_energy_and_motion": "O 88%; stretches Nd–O"}, {"frequency_cm-1": 321, "symmetry": "Bg", "allowed_in": "Raman", "gruneisen_parameter": 1.0, "slope_cm-1_per_GPa": 3.1, "kinetic_energy_and_motion": "O 97%; stretches Nd–O"}, {"frequency_cm-1": 325, "symmetry": "Au", "allowed_in": "infrared", "gruneisen_parameter": 1.23, "slope_cm-1_per_GPa": 3.9, "kinetic_energy_and_motion": "O 100%; stretches Nd–O"}, {"frequency_cm-1": 368, "symmetry": "Bu", "allowed_in": "infrared", "gruneisen_parameter": 0.98, "slope_cm-1_per_GPa": 3.5, "kinetic_energy_and_motion": "O 99%; stretches Nd–O"}, {"frequency_cm-1": 395, "symmetry": "Ag", "allowed_in": "Raman", "gruneisen_parameter": 1.17, "slope_cm-1_per_GPa": 4.5, "kinetic_energy_and_motion": "O 98%; stretches Nd–O"}, {"frequency_cm-1": 408, "symmetry": "Ag", "allowed_in": "Raman", "gruneisen_parameter": 1.06, "slope_cm-1_per_GPa": 4.2, "kinetic_energy_and_motion": "O 99%; stretches Nd–O"}, {"frequency_cm-1": 412, "symmetry": "Bg", "allowed_in": "Raman", "gruneisen_parameter": 1.32, "slope_cm-1_per_GPa": 5.3, "kinetic_energy_and_motion": "O 98%; stretches Nd–O"}, {"frequency_cm-1": 421, "symmetry": "Au", "allowed_in": "infrared", "gruneisen_parameter": 1.35, "slope_cm-1_per_GPa": 5.5, "kinetic_energy_and_motion": "O 97%; stretches Nd–O"}, {"frequency_cm-1": 472, "symmetry": "Bu", "allowed_in": "infrared", "gruneisen_parameter": 0.95, "slope_cm-1_per_GPa": 4.3, "kinetic_energy_and_motion": "O 95%; stretches Nd–O"}, {"frequency_cm-1": 480, "symmetry": "Bu", "allowed_in": "infrared", "gruneisen_parameter": 1.04, "slope_cm-1_per_GPa": 4.8, "kinetic_energy_and_motion": "O 99%; stretches Nd–O"}, {"frequency_cm-1": 534, "symmetry": "Ag", "allowed_in": "Raman", "gruneisen_parameter": 1.18, "slope_cm-1_per_GPa": 6.1, "kinetic_energy_and_motion": "O 97%; stretches Nd–O"}, {"frequency_cm-1": 605, "symmetry": "Bu", "allowed_in": "infrared", "gruneisen_parameter": 0.65, "slope_cm-1_per_GPa": 3.8, "kinetic_energy_and_motion": "O 98%; stretches Hg–O symmetrically"}, {"frequency_cm-1": 639, "symmetry": "Ag", "allowed_in": "Raman", "gruneisen_parameter": 0.67, "slope_cm-1_per_GPa": 4.2, "kinetic_energy_and_motion": "O 98%; stretches Hg–O"}, {"frequency_cm-1": 646, "symmetry": "Bu", "allowed_in": "infrared", "gruneisen_parameter": 0.71, "slope_cm-1_per_GPa": 4.5, "kinetic_energy_and_motion": "O 92%; stretches Hg–O antisymmetrically"}, {"frequency_cm-1": 662, "symmetry": "Ag", "allowed_in": "Raman", "gruneisen_parameter": 0.63, "slope_cm-1_per_GPa": 4.1, "kinetic_energy_and_motion": "O 92%; stretches Hg–O antisymmetrically"}], "bulk_modulus_GPa": 103, "percent_change_of_axes_for_1_percent_of_volume": {"a": 0.26, "b": 0.41, "c": 0.12}}, "ground_state": {"method": "r²SCAN", "program": "our DFT code", "energy_above_hull_meV_per_atom": 0, "magnetic_order_without_4f_moments": "none"}, "notes_on_the_results": {"notes": ["A separate calculation of its harmonic spectrum, by frozen waves, found no imaginary mode at its own wavevectors."]}, "run_times": {"this_property": ["Our DFT code, r²SCAN relaxation in a fixed cell, 7 runs (14 atoms, 180 k-points): from 17 s (3 steps) to 27 s (5 steps) on 16 vCPUs (AMD EPYC), summing to 2.6 min.", "Our DFT code, r²SCAN DFPT Γ-point phonons with their ground state, 3 runs (14 atoms, 81 k-points): 6.4 to 17 min each on 16 vCPUs, summing to 35 min.", "Together these used 10 vCPU-hours."]}}